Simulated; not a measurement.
{"layers_of": "C", "formula": "C", "series": "Only the coverage changes.", "face": "RuAl(110)", "about": "Part of a network of reactions for the thermal atomic layer deposition of RuAl on itself. The slab was cut from the crystal at rev-vdW-DF2's lattice (a = 2.993 Å), and is 6.3 Å thick, with its lowest 50% of atoms held and Al and Ru outermost. In rev-vdW-DF2 its surface energy is 42% above that of the lowest face that was tried, (100), at chemical potentials midway between those of the film's equilibria with its two neighbouring solids. In rev-vdW-DF2's tests of this slab with Cl, CO and an adatom, a finer k-mesh than the energies' moved an energy of adsorption by up to 0.007 eV (0.4%), a wider cell (where the site was the same) by 0.01 eV (0.6%), and more held layers by 0.05 eV (2.7%), where the percentages are of those energies' mean size. The clean slab has no moment in rev-vdW-DF2, but r²SCAN+rVV10 has a magnetic state that is 1 meV an atom lower, which isn't used.", "method": "Plane-wave PAW DFT in our DFT code. rev-vdW-DF2 made the structures and vibrations, from starts that learned potentials proposed, and r²SCAN+rVV10, optB88-vdW and RPBE are single points on those structures. optB88-vdW is close kin to rev-vdW-DF2, so their agreement shows little. RPBE has no dispersion, so it binds large fragments too weakly, to the slab and to each other. A star marks what is adsorbed. Energies are electronic, with no zero-point energy unless they say so. PET-MAD ran with D3 dispersion. The slab is Al32Ru32, with its lowest 32 atoms held, in a cell of 1.01 nm² by 22.5 Å, with a dipole correction. Its k-mesh is 2×2 shifted for structures and 3×3 for energies, which are extrapolated from a Gaussian smearing of 0.2 eV. Each energy had a search for lower electronic states. rev-vdW-DF2's also tested for a magnet, and the other methods have spin only where it found one. Each layer is the lowest that was found with every copy whole and touching the slab, and with no atom of the slab over about 1.8 Å from its site. It has to repeat with the cell, so an order that doesn't fit is missed. Copies may not come within bonding distance, of about 1.25 single bonds, except by metal, Si or B atoms, or as bare P. Nothing here tests a layer against breaking up, or against a compound of the film.", "known_errors": ["Against 9 binding energies of H, O and small molecules on Ru, Rh and Ir, derived from measurements, the mean absolute error was 0.33 eV (29% of the mean size) in rev-vdW-DF2, 0.49 (43%) in r²SCAN+rVV10, 0.33 (29%) in optB88-vdW and 0.29 (25%) in RPBE. In rev-vdW-DF2, all of them were too strong. RPBE's error is mostly that of NH₃ and two alkanes, which it binds too weakly or not at all. In rev-vdW-DF2, 7 differences between them of over 0.2 eV (0.61 on average) were 25% off, and 100% had the right sign. So rev-vdW-DF2 missed our pass mark (0.2 eV and 25%, with differences under 50% off and 85% right in sign). Trends between faces are barely tested. No measured case had a halogen, a precursor or a large ligand, or was on Mo or a compound.", "Against the 7 densest layers seen in vacuum on Ru and Rh, the mean absolute error was 0.10 of a layer (17% of the mean size) in rev-vdW-DF2, 0.14 (23%) in r²SCAN+rVV10, 0.10 (17%) in optB88-vdW and 0.08 (14%) in RPBE. Ours end where one more molecule binds by under 30 kT, partly at assumed temperatures, and Cl's and Br's were 56% and 31% too dense in rev-vdW-DF2, though slow sticking may limit the measured ones. Against 2 measured falls of binding with coverage on Ru, the mean absolute error was 0.18 eV (41% of the mean size) in rev-vdW-DF2, 0.15 (34%) in r²SCAN+rVV10, 0.18 (40%) in optB88-vdW and 0.07 (16%) in RPBE. So rev-vdW-DF2 met our pass mark (20% in the layers, and 0.2 eV and 50% in the falls). No measured case was of a large ligand, or on Mo or a compound.", "For 42 random fragments and faces, a search twice as long from another seed differed by 0.010 eV a copy on average over 216 counts (4% of their mean change with coverage), and 0.24 at worst, where no atom of the slab had moved by over 0.8 Å. Where one had, it was 0.037 eV a copy on average over 69 counts (11% of their mean change with coverage), and 0.23 at worst.", "In 54 random cases with no spin in the narrower cells, VASP's r²SCAN+rVV10 gave the changes in a copy's mean energy with coverage within 0.011 eV of this program's on average (2.4% of their mean size), and 0.05 eV at worst."], "search": "At each count the learned potential PET-MAD began 64 to 80 relaxations, of ordered and random arrangements and of changes to the lowest. Another learned potential also ranked the lowest, with short anneals. DFT relaxed up to 4 of each count, and a lower one may exist.", "reaction": "CH4(g) → C* + 2 H2(g)", "how_to_read": "A further copy's energy is the mean for those added since the row before. Structures have z from the clean slab's highest atom. Only the last listed copy vibrates, with everything else still, and it needn't be a typical one.", "clean_face_in_rev-vdW-DF2": {"sides_Å": [[10.37, 0.0], [-3.46, 9.77]], "repeats_of_its_smallest_cell": 8, "work_function_eV": 4.91, "highest_atoms_Å": "Al 6.91 6.11 -2.12; Al 1.73 6.11 -2.12; Al 5.18 3.67 -2.12; Al 8.64 1.22 -2.12; Al 0.00 3.67 -2.12; Al 3.46 1.22 -2.12; Al 3.46 8.55 -2.12; Al -1.73 8.55 -2.12; Ru 4.32 6.11 -2.13; Ru -0.86 6.11 -2.13; Ru 2.59 3.67 -2.13; Ru 6.05 1.22 -2.13; Ru 7.78 3.67 -2.13; Ru 0.86 1.22 -2.13; Ru 0.86 8.55 -2.13; Ru 6.05 8.55 -2.13; Al 5.18 7.33 0.00; Al 0.00 7.33 0.00; Al 3.46 4.89 0.00; Al 6.91 2.44 0.00; Al -1.72 4.88 0.00; Al 1.73 2.44 0.00; Al 5.18 0.00 0.00; Al 0.00 0.00 0.00; Ru 6.05 4.89 -0.03; Ru 0.87 4.89 -0.03; Ru 4.32 2.44 -0.03; Ru 7.78 0.00 -0.03; Ru -0.86 2.44 -0.03; Ru 2.59 0.00 -0.03; Ru 2.59 7.33 -0.03; Ru -2.59 7.33 -0.03"}, "layers": [{"copies": 1, "per_nm²": 1.0, "each_further_copy_eV": {"rev-vdW-DF2": 1.25, "r²SCAN+rVV10": 1.28, "optB88-vdW": 1.3, "RPBE": 1.55, "range": "0.30 eV, 22% of their mean size (0.05 eV without RPBE)", "signs": "agree"}, "in_rev-vdW-DF2": {"copies_by_their_bonds": {"C to 2 Al and 2 Ru": 1}, "bonds_to_the_slab_Å": {"C–Al": "2.43", "C–Ru": "1.85"}, "mean_bader_charge_e": -0.84, "work_function_eV": 5.09, "largest_move_of_a_slab_atom_Å": 0.06, "the_last_copy's_wavenumbers_cm-1": "104 608 618", "structure_Å": "C -1.73 8.55 1.11"}}, {"copies": 4, "per_nm²": 3.9, "each_further_copy_eV": {"rev-vdW-DF2": 1.17, "r²SCAN+rVV10": 1.16, "optB88-vdW": 1.22, "RPBE": 1.47, "range": "0.31 eV, 25% of their mean size (0.06 eV without RPBE)", "signs": "agree"}, "mean_of_all_copies_eV": {"rev-vdW-DF2": 1.19, "r²SCAN+rVV10": 1.19, "optB88-vdW": 1.24, "RPBE": 1.49}, "in_rev-vdW-DF2": {"copies_by_their_bonds": {"C to 2 Al and 2 Ru": 4}, "bonds_to_the_slab_Å": {"C–Al": "2.36 to 2.37", "C–Ru": "1.85"}, "to_the_nearest_other_copy_Å": "5.18", "mean_bader_charge_e": -0.88, "work_function_eV": 5.45, "largest_move_of_a_slab_atom_Å": 0.09, "the_last_copy's_wavenumbers_cm-1": "185 613 624", "structure_Å": "C 8.64 1.22 1.10; C 1.73 6.11 1.10; C 3.46 1.22 1.10; C 6.91 6.11 1.10"}}, {"copies": 5, "per_nm²": 4.9, "each_further_copy_eV": {"rev-vdW-DF2": 2.55, "r²SCAN+rVV10": 2.59, "optB88-vdW": 2.58, "RPBE": 2.85, "range": "0.30 eV, 11% of their mean size (0.04 eV without RPBE)", "signs": "agree"}, "mean_of_all_copies_eV": {"rev-vdW-DF2": 1.46, "r²SCAN+rVV10": 1.47, "optB88-vdW": 1.51, "RPBE": 1.76}, "in_rev-vdW-DF2": {"copies_by_their_bonds": {"C to 1 Al and 2 Ru": 3, "C to 2 Al and 2 Ru": 2}, "bonds_to_the_slab_Å": {"C–Al": "2.17 to 2.39", "C–Ru": "1.80 to 1.92"}, "to_the_nearest_other_copy_Å": "3.19 to 4.57", "mean_bader_charge_e": -0.85, "work_function_eV": 5.48, "largest_move_of_a_slab_atom_Å": 0.2, "the_last_copy_is_bonded": "C to 1 Al and 2 Ru", "the_last_copy's_wavenumbers_cm-1": "249 594 625", "structure_Å": "C 8.69 1.19 1.13; C 1.78 6.07 1.12; C 3.41 1.44 1.14; C 6.69 6.09 1.14; C -1.41 8.33 1.22"}}, {"copies": 6, "per_nm²": 5.9, "each_further_copy_eV": {"rev-vdW-DF2": 2.65, "r²SCAN+rVV10": 2.76, "optB88-vdW": 2.69, "RPBE": 3.07, "range": "0.42 eV, 15% of their mean size (0.11 eV without RPBE)", "signs": "agree"}, "mean_of_all_copies_eV": {"rev-vdW-DF2": 1.66, "r²SCAN+rVV10": 1.69, "optB88-vdW": 1.71, "RPBE": 1.98}, "in_rev-vdW-DF2": {"copies_by_their_bonds": {"C to 1 Al and 2 Ru": 4, "C to 2 Al and 2 Ru": 2}, "bonds_to_the_slab_Å": {"C–Al": "2.15 to 2.22", "C–Ru": "1.82 to 1.88"}, "to_the_nearest_other_copy_Å": "3.31", "mean_bader_charge_e": -0.94, "work_function_eV": 5.54, "largest_move_of_a_slab_atom_Å": 0.34, "the_last_copy_is_bonded": "C to 2 Al and 2 Ru", "the_last_copy's_wavenumbers_cm-1": "433 435 783", "structure_Å": "C 8.13 1.24 1.23; C 2.22 6.09 1.23; C 2.95 1.24 1.23; C 7.41 6.09 1.23; C 5.18 3.67 0.86; C 0.00 3.67 0.86"}}, {"copies": 8, "per_nm²": 7.9, "each_further_copy_eV": {"rev-vdW-DF2": 2.62, "r²SCAN+rVV10": 2.72, "optB88-vdW": 2.63, "RPBE": 2.97, "range": "0.35 eV, 13% of their mean size (0.10 eV without RPBE)", "signs": "agree"}, "mean_of_all_copies_eV": {"rev-vdW-DF2": 1.9, "r²SCAN+rVV10": 1.95, "optB88-vdW": 1.94, "RPBE": 2.23}, "in_rev-vdW-DF2": {"copies_by_their_bonds": {"C to 1 Al and 2 Ru": 6, "C to 2 Al and 2 Ru": 2}, "bonds_to_the_slab_Å": {"C–Al": "2.06 to 2.11", "C–Ru": "1.83 to 1.90"}, "to_the_nearest_other_copy_Å": "3.10 to 3.24", "mean_bader_charge_e": -0.99, "work_function_eV": 5.74, "largest_move_of_a_slab_atom_Å": 0.38, "the_last_copy_is_bonded": "C to 1 Al and 2 Ru", "the_last_copy's_wavenumbers_cm-1": "377 584 652", "structure_Å": "C 3.43 8.57 0.73; C 2.23 5.56 1.24; C 5.21 3.65 0.74; C -1.21 8.15 1.25; C 6.41 6.66 1.24; C 9.15 1.04 1.28; C 2.95 1.40 1.28; C -0.51 4.07 1.25"}}, {"copies": 9, "per_nm²": 8.9, "each_further_copy_eV": {"rev-vdW-DF2": 3.35, "r²SCAN+rVV10": 3.59, "optB88-vdW": 3.37, "RPBE": 3.87, "range": "0.52 eV, 15% of their mean size (0.24 eV without RPBE)", "signs": "agree"}, "mean_of_all_copies_eV": {"rev-vdW-DF2": 2.06, "r²SCAN+rVV10": 2.13, "optB88-vdW": 2.1, "RPBE": 2.41}, "in_rev-vdW-DF2": {"copies_by_their_bonds": {"C to 1 Al and 2 Ru": 6, "C to 2 Al and 2 Ru": 2, "C to 2 Al and 3 Ru": 1}, "bonds_to_the_slab_Å": {"C–Al": "1.90 to 2.25", "C–Ru": "1.83 to 2.11"}, "to_the_nearest_other_copy_Å": "2.82 to 3.12", "mean_bader_charge_e": -1.02, "work_function_eV": 5.64, "largest_move_of_a_slab_atom_Å": 0.44, "the_last_copy_is_bonded": "C to 1 Al and 2 Ru", "the_last_copy's_wavenumbers_cm-1": "349 577 677", "structure_Å": "C 6.52 6.49 1.23; C 2.96 8.91 1.25; C 9.03 0.84 1.23; C 2.41 5.86 1.27; C 0.13 3.63 0.87; C 7.77 3.67 0.12; C 5.05 3.70 0.87; C -1.23 8.19 1.25; C 2.77 1.47 1.27"}}, {"copies": 10, "per_nm²": 9.9, "each_further_copy_eV": {"rev-vdW-DF2": 4.27, "r²SCAN+rVV10": 4.6, "optB88-vdW": 4.28, "RPBE": 4.86, "range": "0.59 eV, 13% of their mean size (0.33 eV without RPBE)", "signs": "agree"}, "mean_of_all_copies_eV": {"rev-vdW-DF2": 2.28, "r²SCAN+rVV10": 2.38, "optB88-vdW": 2.32, "RPBE": 2.65}, "in_rev-vdW-DF2": {"copies_by_their_bonds": {"C to 1 Al and 2 Ru": 6, "C to 2 Al and 2 Ru": 2, "C to 2 Al and 3 Ru": 2}, "bonds_to_the_slab_Å": {"C–Al": "1.89 to 2.31", "C–Ru": "1.82 to 2.12"}, "to_the_nearest_other_copy_Å": "2.61 to 3.11", "mean_bader_charge_e": -1.04, "work_function_eV": 5.51, "largest_move_of_a_slab_atom_Å": 0.46, "the_last_copy_is_bonded": "C to 1 Al and 2 Ru", "the_last_copy's_wavenumbers_cm-1": "323 572 672", "structure_Å": "C -2.21 8.85 1.22; C 5.26 3.55 0.93; C 0.48 3.36 1.22; C 3.38 8.67 0.93; C 8.18 1.76 1.24; C 1.35 6.37 1.32; C 4.32 6.11 0.14; C -0.87 6.11 -0.04; C 7.28 5.85 1.32; C 0.46 10.46 1.24"}}, {"copies": 12, "per_nm²": 11.8, "mean_of_all_copies_eV": {"rev-vdW-DF2": 2.5, "r²SCAN+rVV10": 2.7, "optB88-vdW": 2.49, "RPBE": 2.88}, "in_rev-vdW-DF2": {"copies_by_their_bonds": {"C to 2 Al and 1 Ru": 4, "C to 2 Al and 2 Ru": 3, "C to 2 Al and 3 Ru": 3, "C to 1 Al and 2 Ru": 1, "C to 2 Al and 5 Ru": 1}, "bonds_to_the_slab_Å": {"C–Al": "1.92 to 2.40", "C–Ru": "1.82 to 2.48"}, "to_the_nearest_other_copy_Å": "2.97 to 3.35", "copies_under_a_slab_atom": 4, "mean_bader_charge_e": -1.38, "work_function_eV": 4.65, "largest_move_of_a_slab_atom_Å": 1.71, "the_last_copy_is_bonded": "C to 2 Al and 2 Ru", "the_last_copy's_wavenumbers_cm-1": "317 482 856", "structure_Å": "C 5.49 3.73 1.66; C -1.23 8.55 1.62; C 8.98 3.49 1.38; C 5.45 9.15 1.35; C 6.41 1.55 -0.13; C 0.62 1.06 0.03; C 1.85 4.36 1.43; C 2.11 8.26 1.55; C 3.66 1.34 1.15; C 0.21 7.00 -0.69; C 4.01 5.93 -0.01; C 7.10 6.35 0.39"}}], "denser_layers": "With 13 copies PET-MAD's relaxations left no such layer: two copies came within bonding distance (32 starts). DFT didn't try that count. So the last row is where the search ended, and a real layer may saturate before or after it.", "unevenness": "In rev-vdW-DF2 these counts lie above patches of a thinner and a denser layer: 10 (0.45 eV a cell). Either the copies gather into islands, or the denser layer rebuilds the face, or the cell or the search missed a lower arrangement.", "lower_structures": ["In rev-vdW-DF2, with 12 in the cell, a start in which one of the slab's atoms left its site ended 0.80 eV a cell lower, so that layer is at best metastable."], "whether_the_methods_agree_on_further_copies": {"margin_eV": 0.05, "on_each_member's_sign": {"agree": 7, "disagree": 0}, "on_each_pair's_order": {"agree": 19, "disagree": 0, "too_close_to_tell": 2}}, "doubts": ["Some of these results are doubtful; see the notes after them."], "notes_on_the_results": {"doubts": ["With 12 in the cell, atoms of the slab move by up to 1.7 Å, which the listed structures don't show. So those energies include a lifting of atoms or a rebuilding of the face, which wasn't searched for itself. They can lie several eV a cell above the lowest, so no further copy's energy is listed between such a row and the next."]}, "run_times": ["a search for a fragment's layers with the learned potential PET-MAD (80 atoms): 1,519 s on 16 vCPUs (Intel Xeon).", "anneals by molecular dynamics, and relaxations with a learned potential, and not DFT, 8 runs (65 to 76 atoms): 101 to 213 s each on one shared H100.", "relaxations with a learned potential, and not DFT, 8 runs (65 to 76 atoms): 1 to 4 s each on one shared H100.", "rev-vdW-DF2 relaxation of a slab in our DFT code, 28 runs (64 to 76 atoms): 22 to 187 s each on 16 vCPUs (AMD EPYC, Intel Xeon).", "rev-vdW-DF2 single point on a slab in our DFT code, with a search for lower electronic states, 10 runs (64 to 76 atoms): 40 to 655 s each on 16 vCPUs (AMD EPYC, Intel Xeon).", "r²SCAN+rVV10 single point on a slab in our DFT code, with a search for lower electronic states, 9 runs (64 to 76 atoms): 60 to 282 s each on 16 vCPUs (AMD EPYC, Intel Xeon).", "optB88-vdW single point on a slab in our DFT code, with a search for lower electronic states, 9 runs (64 to 76 atoms): 27 to 231 s each on 16 vCPUs (AMD EPYC, Intel Xeon).", "RPBE single point on a slab in our DFT code, with a search for lower electronic states, 9 runs (64 to 76 atoms): 22 to 84 s each on 16 vCPUs (AMD EPYC, Intel Xeon).", "rev-vdW-DF2 force constants of an adsorbate by finite differences in our DFT code, 8 runs (65 to 76 atoms): 53 to 264 s each on 16 vCPUs (AMD EPYC, Intel Xeon)."]}